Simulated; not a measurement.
{"formula": "Cs2CuF6", "space_group": "I4/mmm", "property": "magnetic ordering temperature, exchange couplings and magnons", "method": {"name": "r²SCAN fit to collinear orders' energies, with a classical Monte Carlo", "program": "The DFT code and UppASD 6.0.2", "known_error": "Our tests had too few crystals with such spins to give its error."}, "notes": ["These values belong to the calculated collinear order, which may well not be the real one, and another order would have others.", "The couplings are from the energies of collinear orders, with the relaxed crystal held. 14 runs were made, in cells of up to 36 atoms. The k-meshes have 32 to 72 points.", "The Curie–Weiss temperature is much rougher than an ordering temperature, and can have the wrong sign where couplings compete.", "With the same couplings, quantum spins S would have mean-field and Curie–Weiss temperatures (S + 1)/S times as large as these classical ones.", "The remaining notes are on the crystal's structure and ground state.", "r²SCAN can choose the wrong magnetic order, or give one to a crystal that really has none."], "caution": "Some of these results are doubtful; see the notes after them.", "values": {"curie_temperature_K": null}, "structure": {"cell": {"a": 6.425, "c": 8.615}, "sites": [["Cs", "4d", 0, 0.5, 0.25], ["Cu", "2a", 0, 0, 0], ["F", "4e", 0, 0, 0.2038], ["F", "8h", 0.2047, 0.2047, 0]], "relaxed_in": "r²SCAN", "starting_structure": "a measured one from the Crystallography Open Database"}, "ground_state": {"method": "r²SCAN", "program": "dft", "energy_above_hull_meV_per_atom": 0, "magnetic_order": "ferromagnetic", "kind_of_order_is_decided_in_this_method": false}, "notes_on_the_results": {"notes": ["This fit gave KCuF₃ five times its measured temperature, so with spins on Cu none of the figures below is given as a value.", "They are fitted to E = −Σ J e·e over pairs of unit vectors, so a positive J favours parallel spins. There are 4 couplings, out to 9.1 Å, which take in those of longer bonds. Of the couplings, 2 are too small to tell from none, and taken as none. The fit misses the energies by 0.00 meV per spin, where those energies span 0.90 meV per spin. The spins are Cu 1.0 μB, by the orders' net moments. One of the orders lies 0.15 meV per spin below the calculated order.", "The chief couplings in meV, each with the first atom's number of such neighbours: Cu–Cu +0.09 (8 at 6.26 Å), −0.13 (4 at 6.42 Å).", "All of one atom's couplings add up to: Cu +0.22 meV.", "Cooled in UppASD, the model ends in a spiral or canted state, 0.15 meV per spin below this order. That gain is 58.2% of the cooled state's energy. In that state the Cu–Cu pairs at 6.26 Å that are parallel in this order have a mean cosine of 0.00, and the Cu–Cu pairs at 6.42 Å that are parallel in this order have a mean cosine of −1.00.", "In a classical Monte Carlo (UppASD) the cooled state orders at 0.81 K, against 2.0 K in mean field. That state isn't the collinear order that was calculated. In one direction its order has next to no stiffness, since its layers or chains are hardly coupled or since couplings cancel, and a lone layer or chain of such spins never quite orders. So the Monte Carlo's figure is only an estimate: the temperature at which the order spreads across the finite sample that was simulated, or across one of its layers. Whether and where the real crystal orders would depend on its anisotropy and on quantum fluctuations, which are left out. The Curie–Weiss temperature is +0.85 K.", "The remaining notes are on the crystal's structure and ground state.", "The crystal's relaxation began in space group Fm-3m with 9 atoms in the primitive cell, and didn't keep that symmetry.", "Learned potentials relaxed some other structures of this formula and put them higher, and DFT didn't calculate them, so one may still be lower.", "The magnetic order is undecided, since the lowest states are too close to rank with confidence.", "Without a U, the gap in r²SCAN of a compound with moments on an open d shell can be several times too narrow."]}, "run_times": {"this_property": ["r²SCAN single point, 12 runs (spin-polarised): from 7 s (18 atoms, 72 k-points) to 25 s (36 atoms, 32 k-points) on 16 vCPUs, summing to 2.9 min.", "r²SCAN single point, 2 runs (18 atoms, 64 k-points, spin-polarised): 19 to 20 s each on 4 vCPUs (AMD EPYC).", "UppASD, classical Heisenberg Monte Carlo temperature scan with the model's ground state (1 spin and 6 couplings per cell, supercells of some thousands of spins): 2.6 min on 16 vCPUs (AMD EPYC).", "Together these used 91 vCPU-minutes."]}}